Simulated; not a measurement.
{"formula": "CoNi", "space_group": "R-3m", "property": "magnetic moments under pressure", "method": {"name": "r²SCAN, from cells of slightly less and more volume with the shape and atoms relaxed, at 0 K", "program": "dft", "known_error": "In our tests of r²SCAN on three strongly magnetic metals, the net moment's fall with pressure was within 12% of the measured one in two of them, but three times too small in YFe₂, and in 29 crystals whose d ln m/d ln V was 1 or more, another meta-GGA found no magnetic order in half, and typically differed by a factor of two in the rest."}, "notes": ["The remaining notes are on the crystal's structure and ground state.", "r²SCAN puts the magnetic metals Cr, Fe and Co too low in energy beside many of their compounds, so one that has been made can seem unstable, most of all where that element is among its competing phases.", "r²SCAN can give a metal moments that are too large, or that the real one lacks, and can choose the wrong order."], "structure": {"cell": {"a": 2.452, "c": 12.21}, "sites": [["Co", "3a", 0, 0, 0], ["Ni", "3b", 0, 0, 0.5]], "relaxed_in": "r²SCAN", "starting_structure": "a calculated one from the Materials Project"}, "values": {"log_moment_slope_with_log_volume": 0.59, "hydrostatic_bulk_modulus_GPa": 221}, "ground_state": {"method": "r²SCAN", "program": "dft", "energy_above_hull_meV_per_atom": 40, "magnetic_order": "ferromagnetic"}, "notes_on_the_results": {"notes": ["With 2% less and more volume (steps of 0.02 in ln V), and the shape and atoms relaxed, in the same magnetic order, the pressure changes by +4.64 and −4.21 GPa, which is a bulk modulus of 221 GPa. Each 1% of volume changes a by 0.32% and c by 0.35%.", "The integral of the spin density's size, which is 1.50 μB per atom, changes by −1.17% when squeezed and by +1.17% when stretched, so d ln m/d ln V is 0.59. The net moment changes by −0.026 and +0.026 μB per formula unit.", "The remaining notes are on the crystal's structure and ground state.", "The crystal lies 40 meV per atom above another structure of this formula, one from our own calculations in space group Pmma."]}, "run_times": {"this_property": ["r²SCAN relaxation in a fixed cell, 5 runs (2 atoms, 10,976 k-points, spin-polarised, 1 step): 6 to 19 s each on 16 vCPUs, summing to 60 s."]}}